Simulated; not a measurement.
{"formula": "PbTe3", "space_group": "P4/mmm", "property": "surface energy and work function", "of": {"face": "(1 1 0)", "termination": "PbTe3, with PbTe3 at 3.21 Å beneath it as cut"}, "method": {"name": "r²SCAN+rVV10 on a slab", "program": "dft", "known_error": "In our r²SCAN tests, work functions were 0.2 eV too low on average and up to 0.7 (37 faces of 16 crystals), and five elements' mean surface energies within 21% of measurement; compounds' are untested."}, "notes": ["The surface stress is rough: in our test on one face of a metal, it went from 0.8 to 1.9 N/m with the mesh and the thickness.", "The cut breaks 4.8 Pb–Te (3.21 Å) and 4.8 Te–Te (3.21 Å) bonds per nm², for the two new faces together.", "The slab is bare and stoichiometric. A learned potential (PET-OMat) chose its cut and starting positions, from which r²SCAN+rVV10 relaxed it, with its middle held. A reconstruction may have been missed, and no other thickness was tried.", "The values leave out spin–orbit coupling."], "caution": "Some of these results are doubtful; see the notes after them.", "structure": {"cell": {"a": 4.534, "c": 6.442}, "sites": [["Pb", "1a", 0, 0, 0], ["Te", "1b", 0, 0, 0.5], ["Te", "1c", 0.5, 0.5, 0], ["Te", "1d", 0.5, 0.5, 0.5]], "relaxed_in": "r²SCAN+rVV10", "starting_structure": "a calculated one from the Alexandria database", "slab": {"atoms": 20, "thickness_A": 16.0, "surface_cell": {"a": 6.41, "b": 6.44, "gamma": 90.0}}}, "values": {"surface_energy_J_per_m2": 0.33, "work_function_eV": 4.6, "tensile_surface_stress_averaged_over_directions_N_per_m": 0.4, "outer_atoms_move_out_from_slab_middle_A": {"Pb": -0.11, "Te": {"least": -0.24, "greatest": 0.07}}}, "ground_state": {"method": "r²SCAN+rVV10", "program": "dft", "energy_above_hull_meV_per_atom": 63, "magnetic_order": "none"}, "notes_on_the_results": {"notes": ["The atoms of so soft a crystal can stay where the learned potential left them, with forces under the limit, so the outer atoms' moves are unsure.", "The final run, on a finer mesh than the relaxation's, leaves forces of up to 0.10 eV/Å, so the moves are rough."]}, "run_times": {"this_property": ["The learned potential PET-OMat, first guess at the structure, which DFT may not use (4 atoms): 7 s on 4 vCPUs (Intel Xeon).", "The learned potential PET-OMat, screening and relaxations of candidate slabs, 3 runs (at most 112 atoms): from 23 s (1 face) to 2.2 min (13 faces) on 16 vCPUs (Intel Xeon), summing to 3.0 min.", "r²SCAN+rVV10 relaxation in a fixed cell, 4 runs (cell with vacuum): from 9 s (8 atoms, 64 k-points, 5 steps) to 1.9 min (48 atoms, 18 k-points, 6 steps) on 16 vCPUs (AMD EPYC), summing to 4.2 min.", "r²SCAN+rVV10 single point (24 atoms, 81 k-points, cell with vacuum): 5 s on one H100 GPU.", "r²SCAN+rVV10 single point, 6 runs: from 15 s (4 atoms, 1,584 k-points) to 2.4 min (20 atoms, 81 k-points, cell with vacuum) on 4 vCPUs (Intel Xeon), summing to 8.0 min.", "r²SCAN+rVV10 single point (48 atoms, 36 k-points, cell with vacuum): 1.8 min on 16 vCPUs (AMD EPYC).", "r²SCAN+rVV10 relaxation in a fixed cell (16 atoms, 32 k-points, cell with vacuum, 7 steps): 54 s on 16 vCPUs (Intel Xeon).", "r²SCAN+rVV10 single point, 2 runs: 18 s (8 atoms, 792 k-points) and 41 s (16 atoms, 72 k-points, cell with vacuum) on 16 vCPUs (Intel Xeon).", "Together these used 3.4 vCPU-hours and 5 s of an H100.", "These runs were for 5 cuts of its faces together."]}}